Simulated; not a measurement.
{"formula": "LiPuSnCl6", "space_group": "P-31c", "property": "magnetic ground state among collinear orders", "method": {"name": "r²SCAN+U (U = 1 eV on Pu)", "program": "dft", "known_error": "Our tests don't give its error for the magnetic order of a compound of Np or Pu, and it can choose the wrong order, or give one to a crystal that really has none."}, "notes": ["The moments are spins alone, and a site's is that within a sphere whose radius is about 0.4 of its atom's shortest bond.", "The values with spin–orbit coupling rest on a further run, with no atom moved and the spins started along c. All the others leave it out. A small change in an actinide's spin doesn't show that the coupling matters little.", "The moments on plutonium are the spins alone, without the orbital moment, which opposes the spin and is usually as large or larger. The real moments on plutonium, and their order, may be quite different, or they may vanish. With five 5f electrons plutonium's real moment is about 1 μB at most, and with six it is zero, so a larger spin here doesn't mean a larger real moment.", "With spin–orbit coupling a gap in r²SCAN+U is usually too narrow, so it needn't be nearer the real one than the gap without."], "caution": "Some of these results are doubtful; see the notes after them.", "structure": {"cell": {"a": 6.788, "c": 12.343}, "sites": [["Li", "2c", "1/3", "2/3", 0.25], ["Pu", "2d", "2/3", "1/3", 0.25], ["Sn", "2b", 0, 0, 0], ["Cl", "12i", 0.0163, 0.3563, 0.13]], "relaxed_in": "r²SCAN+U (U = 1 eV on Pu)", "starting_structure": "a calculated one from the Alexandria database"}, "values": {"magnetic_order": "ferromagnetic", "kind_of_order_is_decided_in_this_method": false, "net_moment_μB_per_formula_unit": 5.0, "magnetisation_T": 0.24, "site_moments_μB": {"Pu": 4.72}, "with_spin_orbit": {"sizes_of_spin_moments_μB": {"Pu": 4.56}, "net_spin_moment_μB_per_formula_unit": 4.85}, "without_it_on_the_same_k_points": {"sizes_of_spin_moments_μB": {"Pu": 4.72}, "net_spin_moment_μB_per_formula_unit": 5.0}, "list_of_orders": [{"order": "parallel spins", "energy_meV_per_magnetic_atom": 0}, {"order": "spins opposed in half of the Pu–Pu pairs at 6.77 Å and half at 7.31 Å", "energy_meV_per_magnetic_atom": 0.1}, {"order": "spins opposed in none of the Pu–Pu pairs at 6.77 Å and half at 7.31 Å", "energy_meV_per_magnetic_atom": 0.1}, {"order": "spins opposed in half of the Pu–Pu pairs at 6.77 Å and 2/3 at 7.31 Å", "energy_meV_per_magnetic_atom": 0.1}, {"order": "spins opposed in all of the Pu–Pu pairs at 6.77 Å and 2/3 at 7.31 Å", "energy_meV_per_magnetic_atom": 0.1}]}, "ground_state": {"method": "r²SCAN+U", "program": "dft", "energy_above_hull_meV_per_atom": 43}, "notes_on_the_results": {"notes": ["By their coarse meshes of k-points, the list's energies can be several meV off.", "The lowest orders that were compared lie within 1 meV per magnetic atom of each other, so in this method the crystal would order only below about 10 K, if at all, unless other pairs of spins couple more strongly.", "The magnetic order is undecided, since the lowest states are too close to rank with confidence. One of them has opposed spins and no net moment, and the values are for another.", "This is the lowest state found from ten collinear starts. The list's distances and energies, per Pu, are from rougher runs with fewer k-points, on the structure relaxed from parallel spins. The gap depends on the order: in r²SCAN+U and on the same k-points, another state, with opposed spins and no net moment, has a gap that is 0.05 eV wider. The list leaves out further states, from +0.2 up.", "An order of the f orbitals strains the crystal by up to 0.5% and shifts atoms by up to 0.01 Å, which is averaged out in the structure that is given. Before that averaging, Pu has 6 Cl (4 at 2.73 and 2 at 2.75 Å).", "The electrons with a U may settle in several states, and this is the lowest that a search found in this cell. The orbitals with a U have less symmetry than the starting structure, and the atoms were free to follow. A run that starts from free atoms' orbitals, with high parallel spins, ends instead in a metal. That lies 55 meV per atom above the lowest state that a search of the orbitals finds, with both on a starting guess that a learned potential had relaxed and DFT hadn't."]}}